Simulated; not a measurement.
{"formula": "LiMgPtAl", "space_group": "F-43m", "property": "relaxed structure and formation energy", "method": {"name": "r²SCAN", "program": "our DFT code", "known_error": "On alloys and other crystals with few anions or none in our tests, it missed measured formation enthalpies by 0.05 eV per atom and volumes by 1.5% on average. Its competing phases and elements may have used any of our builds. Put on one zero, their energies agreed within 0.13 meV per atom in nine of ten, but about one magnetic run in fifty ended in another state."}, "notes": ["A learned potential took the relaxation's first steps, and DFT finished it. No distortion of lower symmetry was looked for, except any that an order of spins or orbitals brings, so the crystal may be unstable against one.", "The values with spin–orbit coupling rest on a further run, with no atom moved. All the others leave it out. In our tests on six compounds, our DFT code and VASP differed by 0.01 eV per atom on average in the coupling's effect on the formation energy.", "The hull is built from a list of measured and predicted phases of these elements, in the same method. Most of those were relaxed by a learned potential and then loosely by DFT, which in a few left the potential's cell as it was.", "In our tests the cohesive energies of 22 transition metals missed by 0.4 eV per atom on average, and a compound carries its elements' errors in proportion.", "The states at the Fermi level are averaged over about 0.1 eV.", "The formation energy is relative to bcc Li, hcp Mg, fcc Pt and fcc Al.", "Our list of phases has no other structure of this formula, so none was compared."], "values": {"formation_energy_eV_per_atom": -0.778, "energy_above_hull_meV_per_atom": 0, "cohesive_energy_eV_per_atom": 3.92, "band_gap_eV": 0.0, "states_at_fermi_level_per_eV_per_atom": 0.31, "unenhanced_sommerfeld_coefficient_mJ_per_K2_per_mol_of_atoms": 0.73, "density_g_per_cm3": 7.07, "volume_Å3_per_atom": 14.88, "magnetic_order": "none", "formation_energy_with_spin_orbit_eV_per_atom": -0.766, "band_gap_with_spin_orbit_eV": 0.0, "states_at_fermi_level_with_spin_orbit_per_eV_per_atom": 0.31, "dimensions_of_bonding": 3, "is_polar": false, "nearest_neighbours_Å": {"Li–Al": 2.68, "Li–Mg": 2.68, "Mg–Pt": 2.68}, "neighbours": {"Li": "4 Mg at 2.68 Å, 4 Al at 2.68 Å and 6 Pt at 3.10 Å", "Mg": "4 Pt at 2.68 Å, 4 Li at 2.68 Å and 6 Al at 3.10 Å", "Pt": "4 Mg at 2.68 Å, 4 Al at 2.68 Å and 6 Li at 3.10 Å", "Al": "4 Li at 2.68 Å, 4 Pt at 2.68 Å and 6 Mg at 3.10 Å"}, "lowest_mixture_of_other_formulas": [{"formula": "Li2Mg3Pt2Al", "space_group": "P-4m2", "share_of_atoms": 0.667, "formation_energy_eV_per_atom": -0.719, "structure_is_from": "OQMD"}, {"formula": "LiPtAl2", "space_group": "Fm-3m", "share_of_atoms": 0.333, "formation_energy_eV_per_atom": -0.886, "structure_is_from": "the Materials Project"}], "energy_above_that_mixture_meV_per_atom": -3}, "structure": {"cell": {"a": 6.198}, "sites": [["Li", "4a", 0, 0, 0], ["Mg", "4c", 0.25, 0.25, 0.25], ["Pt", "4b", 0.5, 0.5, 0.5], ["Al", "4d", 0.75, 0.75, 0.75]], "relaxed_in": "r²SCAN", "before_relaxation": {"source": "a calculated one from the Open Quantum Materials Database", "space_group": "F-43m", "cell": {"a": 6.225}, "sites": [["Li", "4a", 0, 0, 0], ["Mg", "4c", 0.25, 0.25, 0.25], ["Pt", "4b", 0.5, 0.5, 0.5], ["Al", "4d", 0.75, 0.75, 0.75]]}}, "notes_on_the_results": {"notes": ["The relaxed crystal is itself among the listed phases, one from OQMD.", "No moments survive from a start with parallel spins."]}, "run_times": {"relaxation_and_ground_state": ["The learned potential PET-MAD, first guess at the structure, which DFT may not use (4 atoms): 10 s on 4 vCPUs (Intel Xeon).", "Our DFT code, r²SCAN single point, 3 runs (4 atoms): from 3 s (8×8×8 k-mesh, light settings) to 5 s (8×8×8 k-mesh, spin-polarised, light settings) on 4 vCPUs, summing to 13 s.", "Our DFT code, r²SCAN relaxation, 2 runs (4 atoms): 9 s (9×9×9 k-mesh, 4 steps) and 16 s (15×15×15 k-mesh, 5 steps) on 4 vCPUs (Intel Xeon).", "Our DFT code, r²SCAN single point with band energies (4 atoms, 9×9×9 k-mesh, bands at 132 k-points): 5 s on 4 vCPUs (Intel Xeon 6975P-C).", "Our DFT code, r²SCAN single point with density of states (4 atoms, 13×13×13 k-mesh): 9 s on 4 vCPUs (Intel Xeon Platinum 8175M).", "Our DFT code, r²SCAN+SOC single point with density of states (4 atoms, 13×13×13 k-mesh): 14 s on 4 vCPUs (Intel Xeon 6975P-C).", "Together these used 5.1 vCPU-minutes."]}}